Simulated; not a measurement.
{"formula": "RbBi3O4Cl2", "space_group": "Amm2", "property": "spin–orbit splittings at the band edges", "method": {"name": "r²SCAN with spin–orbit coupling", "program": "dft", "known_error": "In our tests on 11 semiconductors with no atom heavier than tellurium, r²SCAN's split-off energies were typically 5% under the measured ones (in Carrier and Wei, arXiv:cond-mat/0403409), while its gaps are usually too narrow, and its spin splittings have had only one test against measurement (Sakano et al., arXiv:1205.3005)."}, "notes": ["The bands, and so the gap, were made self-consistent with spin–orbit coupling, with no atom moved.", "Coordinates of k are in the reciprocal axes of the conventional cell.", "The remaining notes are on the crystal's structure and ground state.", "With spin–orbit coupling a gap in r²SCAN is usually too narrow, so it needn't be nearer the real one than the gap without."], "values": {"r²SCAN_gap_without_the_coupling_eV": 2.98, "r²SCAN_gap_with_the_coupling_eV": 2.6, "valence_top_at": "near k = (0.33, 0.33, 1)", "conduction_bottom_at": "near k = (0.07, 0, 0.97)", "valence_spin_splitting_meV": 36, "conduction_spin_splitting_meV": 210, "conduction_spin_splitting_coefficient_α_eV_Å": 1.4}, "structure": {"cell": {"a": 5.587, "b": 5.567, "c": 13.299}, "sites": [["Rb", "2a", 0, 0, 0], ["Bi", "2a", 0, 0, 0.2743], ["Bi", "2b", 0.5, 0, 0.4384], ["Bi", "2b", 0.5, 0, 0.7716], ["O", "8f", 0.2618, 0.2386, 0.3546], ["Cl", "2a", 0, 0, 0.6397], ["Cl", "2b", 0.5, 0, 0.1258]], "relaxed_in": "r²SCAN", "starting_structure": "a calculated one, made by putting other elements into a structure from the Materials Project or the Crystallography Open Database and relaxing it with the learned potential PET-OMat"}, "ground_state": {"method": "r²SCAN", "program": "dft", "energy_above_hull_meV_per_atom": 17, "magnetic_order": "none"}, "notes_on_the_results": {"notes": ["Without the coupling, neither edge is a threefold level that lies clear of the other bands, so no split-off energy is given.", "Spins at the valence edge: the band's two branches lie 36 meV apart. The edge is a valley away from the k-points at which time reversal makes them meet, so it has no linear coefficient. Of such points the band comes nearest to the edge at the zone-boundary point k = (0.5, 0.5, 0.5), 109 meV lower, near which its branches part by 2αk, with α of 0.13 eV Å roughly along [0 1 0], 0.09 along [1 0 0], and next to nothing at right angles to both.", "Spins at the conduction edge: the band's two branches lie 215 meV apart. The edge lies 0.079 Å⁻¹ from the zone-boundary point k = (0, 0, 1), where time reversal makes them meet, and 53 meV lower than the band there. Near that point they part by 2αk, with a linear coefficient α of 1.38 eV Å across [0 0 1] and next to nothing along it. The spins circle round the point at right angles to k, in Rashba's pattern. Their component along any one axis makes up at most 53% of their squared length, with each direction of k weighted by its splitting squared. Rashba's pattern makes up 100% of the spins' squared length, with the same weights.", "The remaining notes are on the crystal's structure and ground state.", "Without spin–orbit coupling, a wide gap in r²SCAN of an oxide of Bi is typically within about 10% of the measured edge of absorption."]}, "run_times": {"this_property": ["r²SCAN+SOC single point with band energies (10 atoms, 48 k-points, with a search for the band edges over many further k-points): 15 s on 16 vCPUs (AMD EPYC)."]}}